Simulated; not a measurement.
{"fragment": "SiH2I2", "formula": "SiH2I2", "face": "ZrSi₂(021)", "about": "Part of a network of reactions for the thermal atomic layer deposition of ZrSi2 on itself. The slab was cut from the crystal at rev-vdW-DF2's lattice (a = 3.698, b = 14.789, c = 3.674 Å), and is 8.9 Å thick, with its lowest 56% of atoms held and Si outermost. In rev-vdW-DF2 it had the lowest surface energy, by only 2.8%, of 36 endings of 9 low-index faces that aren't polar, each in its smallest cell, at chemical potentials midway between those of the film's equilibria with its two neighbouring solids. In rev-vdW-DF2's tests of this slab with Cl, CO and an adatom, a finer k-mesh than the energies' moved an energy of adsorption by up to 0.02 eV (1.3%), a wider cell (where the site was the same) by 0.03 eV (2.3%), and more held layers by 0.10 eV (7.1%), where the percentages are of those energies' mean size. By rev-vdW-DF2's static energies this ending would take up more Si even at the film's Si-poor limit, so a lone fragment here binds to a face that would probably be partly covered.", "method": "Plane-wave PAW DFT. rev-vdW-DF2 made the structures and vibrations, from starts that learned potentials proposed, and r²SCAN+rVV10, optB88-vdW and RPBE are single points on those structures. optB88-vdW is close kin to rev-vdW-DF2, so their agreement shows little, and RPBE has no dispersion, so it binds large fragments too weakly. A star marks what is adsorbed. Each fragment is alone in its cell on a clean face, where a film that grows is crowded and rough. Energies are electronic, with no zero-point energy unless they say so. The slab is Zr18Si36, with its lowest 30 atoms held, in a cell of 0.92 nm² by 27.5 Å, with a dipole correction. Its k-mesh is 2×2 shifted for structures and 3×3 for energies, which are extrapolated from a Gaussian smearing of 0.2 eV. Each energy had a search for lower electronic states. rev-vdW-DF2's also tested for a magnet, and the other methods have spin only where it found one. Free molecules and solids were relaxed in rev-vdW-DF2 too, in cells and meshes of their own, and each method has one cutoff for them and the slab. Atoms count as bonded within 1.22 times the sum of their covalent radii plus 0.1 Å, and hollows of different stacking aren't told apart. Wavenumbers are with the slab held still, so by the reduced mass the stretch of a bond to one of its atoms is too low, by up to about half where that atom is much the lighter.", "search": "The learned potential PET-MAD relaxed 112 starts, which were made by bringing the free molecule down onto the face, so a form that lies behind a barrier isn't among them. It then tried 64 changes to the lowest. Another learned potential relaxed 144 more starts. DFT relaxed 5 of the proposed structures.", "known_errors": ["Against 9 binding energies of H, O and small molecules on Ru, Rh and Ir, derived from measurements, the mean absolute error was 0.33 eV (29% of the mean size) in rev-vdW-DF2, 0.49 (43%) in r²SCAN+rVV10, 0.33 (29%) in optB88-vdW and 0.29 (25%) in RPBE. In rev-vdW-DF2, all of them were too strong. RPBE's error is mostly that of NH₃ and two alkanes, which it binds too weakly or not at all. In rev-vdW-DF2, 7 differences between them of over 0.2 eV (0.61 on average) were 25% off, and 100% had the right sign. So rev-vdW-DF2 missed our pass mark (0.2 eV and 25%, with differences under 50% off and 85% right in sign). Trends between faces are barely tested. No measured case had a halogen, a precursor or a large ligand, or was on Mo or a compound.", "A random 75 early fragments were searched again, about three times as hard and from another seed. In rev-vdW-DF2 that found a state over 0.1 eV lower (3% of a mean formation energy) in 6 of them, by at most 0.8 eV. The larger ones among them had had about 50 to 65 starts on PET-MAD, where later ones have 112."], "first_starts_that_became_something_else_on_PET-MAD": {"SiHI* + H* + I*": 3}, "adsorption_energy_eV": {"reaction": "SiH2I2(g) → SiH2I2*", "rev-vdW-DF2": -0.7, "r²SCAN+rVV10": -0.65, "optB88-vdW": -0.73, "RPBE": 0.38, "range": "1.11 eV, 180% of their mean size (0.08 eV without RPBE)", "signs": "differ, but only by RPBE's"}, "formation_energy_eV": {"reaction": "2 HI(g) + SiH4(g) → SiH2I2* + 2 H2(g)", "rev-vdW-DF2": -2.03, "r²SCAN+rVV10": -2.05, "optB88-vdW": -2.1, "RPBE": -0.84, "range": "1.26 eV, 72% of their mean size (0.07 eV without RPBE)", "signs": "agree"}, "desorption": {"about": "Whole, by detailed balance with an ideal gas, assuming that every collision sticks with no barrier, on 15 sites a nm². It may react sooner. The adsorbate's atoms vibrate harmonically on a rigid slab, with imaginary modes and those under 50 cm⁻¹ raised to that, which understates the entropy of what is loosely bound.", "°C": [200, 300, 400], "rev-vdW-DF2_zero_point_change_on_adsorbing_eV": 0.0, "free_energy_of_adsorption_at_10_Pa_eV": {"rev-vdW-DF2": [0.58, 0.84, 1.09], "r²SCAN+rVV10": [0.63, 0.89, 1.14], "optB88-vdW": [0.55, 0.8, 1.05]}, "log10_rate_constant_per_s": {"rev-vdW-DF2": [9.9, 11.0, 11.8], "r²SCAN+rVV10": [10.4, 11.4, 12.1], "optB88-vdW": [9.5, 10.7, 11.5], "range": [0.9, 0.7, 0.6]}, "unbound_at_this_structure_or_too_weakly_bound_for_a_rate_in": ["RPBE"]}, "in_rev-vdW-DF2": {"bonded": "I to 1 Zr (×2)", "bonds_to_the_slab_Å": {"I1–Zr(s)": [3.28], "I5–Zr(s)": [3.28]}, "own_bonds_Å": {"I1–Si2": 2.49, "Si2–H3": 1.49, "Si2–H4": 1.49, "Si2–I5": 2.49}, "bader_charge_e": -0.03, "bader_charges_e": {"I1": -0.47, "Si2": 2.14, "H3": -0.62, "H4": -0.62, "I5": -0.47}, "work_function_eV": {"clean": 4.95, "with_it": 4.09}, "d_band_centre_of_the_bonded_atoms_when_clean_eV": 1.31, "largest_move_of_a_slab_atom_Å": 0.12, "wavenumbers_cm-1": "29 37 41 46 52 78 93 283 339 440 609 688 836 2138 2181", "poses_and_their_eV_above_it_on_the_structures_mesh": [["I to 1 Zr (×2)", 0.0], ["Si to 1 Zr; H to 1 Zr", 0.02], ["H to 1 Zr", 0.07]], "structure_Å": "I1 0.00 0.00 2.27; Si2 -0.09 -2.40 2.91; H3 0.03 -2.49 4.39; H4 0.97 -3.12 2.16; I5 -2.28 -3.40 2.27; Zr(s) -0.32 -0.02 -0.99; Zr(s) -2.38 -3.10 -0.99"}, "doubts": ["Some of these results are doubtful; see the notes after them."], "notes_on_the_results": {"doubts": ["In DFT 1 of its 5 starts didn't stay whole, and the lowest of those became SiHI* + H* + I*, so this minimum may be a high and short-lived one, whose energy is no guide to how strongly the face binds it."]}, "run_times": ["a search for a fragment's poses with the learned potential PET-MAD (59 atoms): 462 s on 16 vCPUs (AMD EPYC).", "relaxations with a learned potential, and not DFT (59 atoms): 15 s on one shared H100.", "rev-vdW-DF2 relaxation of a slab, 6 runs (54 to 59 atoms): 18 to 398 s each on 16 vCPUs (AMD EPYC, Intel Xeon).", "rev-vdW-DF2 single point on a slab, with a search for lower electronic states, 4 runs (54 to 59 atoms): 10 to 330 s each on 16 vCPUs (AMD EPYC, Intel Xeon).", "r²SCAN+rVV10 single point on a slab, with a search for lower electronic states, 2 runs (54 to 59 atoms): 53 to 227 s each on 16 vCPUs (AMD EPYC, Intel Xeon).", "optB88-vdW single point on a slab, with a search for lower electronic states, 2 runs (54 to 59 atoms): 26 to 75 s each on 16 vCPUs (AMD EPYC, Intel Xeon).", "RPBE single point on a slab, with a search for lower electronic states, 2 runs (54 to 59 atoms): 25 to 42 s each on 16 vCPUs (AMD EPYC, Intel Xeon).", "rev-vdW-DF2 force constants of an adsorbate by finite differences in the DFT code (59 atoms): 188 s on 16 vCPUs (AMD EPYC)."]}